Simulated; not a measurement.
{"formula": "CoTiO3", "space_group": "R-3", "property": "an insulator's band gap by Slater's half-occupation idea, a semilocal stand-in for GW", "method": {"name": "the DFT-1/2 method, starting from the crystal as relaxed in r²SCAN+U (U = 2.3 eV on Co and 1.4 eV on Ti)", "program": "VASP 6.6.1; Quantum ESPRESSO 7.5 for the free atoms' tabulated potentials", "run_in": "PBEsol-1/2", "in_general": "Ferreira, Marques and Teles's method (2008) adds to PBEsol the change in an atom's potential on losing half an electron, cut off to give the widest gap. It is self-consistent, without spin–orbit coupling. Against Tran and Blaha's measured gaps (2017), ours average 0.3 eV too wide for 32 semiconductors (at worst 1.0), and too narrow for five wide-gap oxides (0.5), seven wide-gap halides (1.0), and copper(I) oxide and halides (0.9). Quantum ESPRESSO's atomic code gives that change in the potential, and VASP the levels. Our own scripts trim the change, add it to the PAW data, choose the shells and radii, and find the band edges.", "caveats": ["The method is poor for magnets. In our tests the gaps of Fe₂O₃, MnO and NiO lay 0.6, 1.6 and 3.3 eV under the measured ones, Cr₂O₃'s wasn't widened, and CoO's and EuO's stayed closed. Both spins have the same correction here, but Doumont, Tran and Blaha (2019) did little better on the first five with one that depends on the spin. It can also err the other way: ferromagnetic GdN got a least direct gap of 1.9 eV, for a measured optical gap of 0.9 (Trodahl et al., 2007).", "Its base functional and its rule for d shells were kept here partly because the alternatives overshot measured gaps further, and this crystal may have been among those compared."]}, "notes": ["The method is poor for magnets. In our tests the gaps of Fe₂O₃, MnO and NiO lay 0.6, 1.6 and 3.3 eV under the measured ones, Cr₂O₃'s wasn't widened, and CoO's and EuO's stayed closed. Both spins have the same correction here, but Doumont, Tran and Blaha (2019) did little better on the first five with one that depends on the spin. It can also err the other way: ferromagnetic GdN got a least direct gap of 1.9 eV, for a measured optical gap of 0.9 (Trodahl et al., 2007)."], "caution": "Some of these results are doubtful; see the notes after them.", "structure": {"cell": {"a": 5.08, "c": 13.897}, "sites": [["Co", "6c", 0, 0, 0.1432], ["Ti", "6c", 0, 0, 0.3546], ["O", "18f", 0.0183, 0.3719, 0.9208]], "relaxed_in": "r²SCAN+U (U = 2.3 eV on Co and 1.4 eV on Ti)", "starting_structure": "a measured one from the Crystallography Open Database"}, "values": {"band_gap_in_PBEsol-1/2_in_eV": 0.12, "excess_of_the_least_direct_gap_over_the_band_gap_in_PBEsol-1/2_in_eV": 0.03}, "notes_on_the_results": {"notes": ["Band gap in PBEsol-1/2, by VASP, on the structure and in the magnetic order that r²SCAN+U gave: 0.12 eV, indirect. The least direct gap is 0.15 eV. That is in the zone of the magnetic cell, which is twice as large as the crystal's primitive cell and folds its bands. It began from free atoms with the ground state's moments, so a shell that has a choice of orbitals may have filled others than the ground state's.", "In plain PBEsol, the valence top's projection on the atoms' orbitals is 88% Co d. Half an electron was taken from Co 3d.", "The radius was scanned on a coarser k-mesh, where plain PBEsol gives no gap. With Co 3d's potential cut off at 2.20, 2.57 and 3.01 Å, the gap is 0.00, 0.00 and 0.12 eV, so 3.01 Å was taken, though that is the largest radius that was tried.", "With the correction, O 2p holds 11% of the top on that mesh, short of the quarter from which a shell is corrected. Correcting it too would give 0.28 eV there, in place of 0.12. That threshold is only a convention, and a like crystal may fall on its other side.", "With the correction, the projection is 85% Co d and 12% O p at the valence top, and 90% Co d at the conduction bottom. Both edges have much Co d in them. The correction lowers all of a shell's orbitals alike, so the method is unreliable for such a gap.", "Band gap in r²SCAN+U itself, by our DFT code in the ground state: 2.88 eV, indirect.", "Moments within atomic spheres in PBEsol-1/2: Co 2.35 μB (r²SCAN+U has 2.59)."], "on_the_method": {"caveats": ["The least direct gap is 0.15 eV. That is in the zone of the magnetic cell, which is twice as large as the crystal's primitive cell and folds its bands. It began from free atoms with the ground state's moments, so a shell that has a choice of orbitals may have filled others than the ground state's.", "With the correction, the projection is 85% Co d and 12% O p at the valence top, and 90% Co d at the conduction bottom. Both edges have much Co d in them. The correction lowers all of a shell's orbitals alike, so the method is unreliable for such a gap."]}}, "run_times": {"this_calculation": ["VASP, PBEsol-1/2 ground state and band-edge search, with the coarser runs that choose the correction (20 atoms, 49 k-points, spin-polarised): 57 min on 16 vCPUs (AMD EPYC)."]}}